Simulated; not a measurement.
{"formula": "MgGa4O7", "space_group": "C2/c", "property": "shifts of the vibrations at Γ with pressure", "method": {"name": "harmonic modes at Γ, from force constants by perturbation theory in r²SCAN, in cells with 2% less and more volume, with the shape and atoms relaxed", "program": "The DFT code, with our own scripts for the modes and their slopes", "known_error": "In our tests on 14 insulators without moments, half of 62 measured slopes, all under 10 cm⁻¹ per GPa, were met within 0.4, and nine in ten within 1.1."}, "notes": ["A Grüneisen parameter is −d ln ν/d ln V, and a slope is that times the frequency over the bulk modulus, both at zero pressure and 0 K.", "In our tests, two codes' Grüneisen parameters differed by up to 0.15 for lines above 170 cm⁻¹, and mostly by up to 0.4 for those from 90 to 150, and none under 90 was compared. For a line near 90 cm⁻¹ that pressure softens fast, they were −5.9 and −4.4.", "Polar modes are taken at their transverse frequencies.", "The cell's angles change too, so the axes' changes needn't add up to the volume's.", "The remaining notes are on the crystal's structure and ground state.", "The gap in r²SCAN is typically 20 to 30% too narrow, by our tests."], "structure": {"cell": {"a": 12.581, "b": 8.856, "c": 5.471, "beta": 104.97}, "sites": [["Mg", "4e", 0, 0.2194, 0.25], ["Ga", "8f", 0.1212, 0.4359, 0.7133], ["Ga", "8f", 0.1465, 0.0836, 0.8319], ["O", "4e", 0, 0.4541, 0.25], ["O", "8f", 0.1014, 0.2414, 0.6141], ["O", "8f", 0.1053, 0.0849, 0.1302], ["O", "8f", 0.1994, 0.4364, 0.0553]], "relaxed_in": "r²SCAN", "starting_structure": "a guess, made by putting other elements into another crystal's structure, and relaxing or resizing it with learned potentials"}, "values": {"highest_mode_slope_cm-1_per_GPa": 5.3, "highest_mode_gruneisen_parameter": 0.83, "least_gruneisen_parameter_of_modes_from_50_cm-1": -4.6, "modes": [{"frequency_cm-1": 78, "symmetry": "Bu", "allowed_in": "infrared", "gruneisen_parameter": -4.6, "slope_cm-1_per_GPa": -2.9, "kinetic_energy_and_motion": "O 54%, Ga 45%"}, {"frequency_cm-1": 90, "symmetry": "Ag", "allowed_in": "Raman", "gruneisen_parameter": -0.4, "slope_cm-1_per_GPa": -0.3, "kinetic_energy_and_motion": "Ga 83%, O 15%"}, {"frequency_cm-1": 103, "symmetry": "Bg", "allowed_in": "Raman", "gruneisen_parameter": -1.7, "slope_cm-1_per_GPa": -1.4, "kinetic_energy_and_motion": "Ga 68%, O 29%"}, {"frequency_cm-1": 113, "symmetry": "Bg", "allowed_in": "Raman", "gruneisen_parameter": -0.9, "slope_cm-1_per_GPa": -0.8, "kinetic_energy_and_motion": "Ga 62%, O 35%"}, {"frequency_cm-1": 120, "symmetry": "Ag", "allowed_in": "Raman", "gruneisen_parameter": 0.1, "slope_cm-1_per_GPa": 0.1, "kinetic_energy_and_motion": "Ga 74%, O 25%"}, {"frequency_cm-1": 131, "symmetry": "Bu", "allowed_in": "infrared", "gruneisen_parameter": -1.2, "slope_cm-1_per_GPa": -1.2, "kinetic_energy_and_motion": "O 57%, Ga 39%"}, {"frequency_cm-1": 132, "symmetry": "Bg", "allowed_in": "Raman", "gruneisen_parameter": -0.6, "slope_cm-1_per_GPa": -0.6, "kinetic_energy_and_motion": "Ga 59%, O 36%"}, {"frequency_cm-1": 138, "symmetry": "Ag", "allowed_in": "Raman", "gruneisen_parameter": 0.2, "slope_cm-1_per_GPa": 0.2, "kinetic_energy_and_motion": "Ga 68%, O 27%"}, {"frequency_cm-1": 141, "symmetry": "Bg", "allowed_in": "Raman", "gruneisen_parameter": -0.4, "slope_cm-1_per_GPa": -0.5, "kinetic_energy_and_motion": "Ga 70%, O 23%"}, {"frequency_cm-1": 143, "symmetry": "Au", "allowed_in": "infrared", "gruneisen_parameter": -0.3, "slope_cm-1_per_GPa": -0.3, "kinetic_energy_and_motion": "Ga 69%, O 31%"}, {"frequency_cm-1": 148, "symmetry": "Ag", "allowed_in": "Raman", "gruneisen_parameter": -0.1, "slope_cm-1_per_GPa": -0.2, "kinetic_energy_and_motion": "Ga 79%, O 19%"}, {"frequency_cm-1": 158, "symmetry": "Bu", "allowed_in": "infrared", "gruneisen_parameter": -0.4, "slope_cm-1_per_GPa": -0.5, "kinetic_energy_and_motion": "Ga 59%, O 40%"}, {"frequency_cm-1": 173, "symmetry": "Bu", "allowed_in": "infrared", "gruneisen_parameter": -1.12, "slope_cm-1_per_GPa": -1.5, "kinetic_energy_and_motion": "Ga 52%, O 48%"}, {"frequency_cm-1": 185, "symmetry": "Au", "allowed_in": "infrared", "gruneisen_parameter": -0.27, "slope_cm-1_per_GPa": -0.4, "kinetic_energy_and_motion": "Ga 65%, O 35%"}, {"frequency_cm-1": 187, "symmetry": "Bg", "allowed_in": "Raman", "gruneisen_parameter": -1.08, "slope_cm-1_per_GPa": -1.6, "kinetic_energy_and_motion": "O 51%, Ga 43%"}, {"frequency_cm-1": 200, "symmetry": "Bu", "allowed_in": "infrared", "gruneisen_parameter": -0.89, "slope_cm-1_per_GPa": -1.4, "kinetic_energy_and_motion": "O 64%, Ga 31%"}, {"frequency_cm-1": 203, "symmetry": "Au", "allowed_in": "infrared", "gruneisen_parameter": -0.28, "slope_cm-1_per_GPa": -0.5, "kinetic_energy_and_motion": "Ga 59%, O 40%"}, {"frequency_cm-1": 219, "symmetry": "Ag", "allowed_in": "Raman", "gruneisen_parameter": 0.06, "slope_cm-1_per_GPa": 0.1, "kinetic_energy_and_motion": "O 59%, Ga 36%"}, {"frequency_cm-1": 219, "symmetry": "Bg", "allowed_in": "Raman", "gruneisen_parameter": -0.2, "slope_cm-1_per_GPa": -0.3, "kinetic_energy_and_motion": "Ga 47%, Mg 27%, O 26%"}, {"frequency_cm-1": 228, "symmetry": "Au", "allowed_in": "infrared", "gruneisen_parameter": 0.02, "slope_cm-1_per_GPa": 0.0, "kinetic_energy_and_motion": "O 50%, Ga 47%"}, {"frequency_cm-1": 243, "symmetry": "Bu", "allowed_in": "infrared", "gruneisen_parameter": 0.11, "slope_cm-1_per_GPa": 0.2, "kinetic_energy_and_motion": "Ga 55%, O 34%"}, {"frequency_cm-1": 249, "symmetry": "Bg", "allowed_in": "Raman", "gruneisen_parameter": 0.62, "slope_cm-1_per_GPa": 1.2, "kinetic_energy_and_motion": "Ga 37%, O 33%, Mg 30%"}, {"frequency_cm-1": 250, "symmetry": "Au", "allowed_in": "infrared", "gruneisen_parameter": -0.23, "slope_cm-1_per_GPa": -0.5, "kinetic_energy_and_motion": "O 69%, Ga 23%"}, {"frequency_cm-1": 251, "symmetry": "Ag", "allowed_in": "Raman", "gruneisen_parameter": 0.03, "slope_cm-1_per_GPa": 0.1, "kinetic_energy_and_motion": "O 79%, Ga 16%"}, {"frequency_cm-1": 274, "symmetry": "Au", "allowed_in": "infrared", "gruneisen_parameter": 0.15, "slope_cm-1_per_GPa": 0.3, "kinetic_energy_and_motion": "O 54%, Ga 38%"}, {"frequency_cm-1": 276, "symmetry": "Bu", "allowed_in": "infrared", "gruneisen_parameter": 0.19, "slope_cm-1_per_GPa": 0.4, "kinetic_energy_and_motion": "O 60%, Ga 24%, Mg 16%"}, {"frequency_cm-1": 276, "symmetry": "Bg", "allowed_in": "Raman", "gruneisen_parameter": 0.04, "slope_cm-1_per_GPa": 0.1, "kinetic_energy_and_motion": "O 77%, Ga 18%"}, {"frequency_cm-1": 280, "symmetry": "Ag", "allowed_in": "Raman", "gruneisen_parameter": 0.73, "slope_cm-1_per_GPa": 1.6, "kinetic_energy_and_motion": "Ga 73%, O 23%"}, {"frequency_cm-1": 288, "symmetry": "Bu", "allowed_in": "infrared", "gruneisen_parameter": 1.14, "slope_cm-1_per_GPa": 2.6, "kinetic_energy_and_motion": "Ga 47%, O 38%, Mg 15%"}, {"frequency_cm-1": 289, "symmetry": "Au", "allowed_in": "infrared", "gruneisen_parameter": 0.41, "slope_cm-1_per_GPa": 0.9, "kinetic_energy_and_motion": "Ga 70%, O 29%"}, {"frequency_cm-1": 302, "symmetry": "Ag", "allowed_in": "Raman", "gruneisen_parameter": 0.99, "slope_cm-1_per_GPa": 2.4, "kinetic_energy_and_motion": "O 73%, Ga 27%"}, {"frequency_cm-1": 320, "symmetry": "Bg", "allowed_in": "Raman", "gruneisen_parameter": 1.54, "slope_cm-1_per_GPa": 3.9, "kinetic_energy_and_motion": "O 44%, Ga 40%, Mg 16%"}, {"frequency_cm-1": 328, "symmetry": "Bu", "allowed_in": "infrared", "gruneisen_parameter": 1.62, "slope_cm-1_per_GPa": 4.2, "kinetic_energy_and_motion": "Mg 74%"}, {"frequency_cm-1": 342, "symmetry": "Ag", "allowed_in": "Raman", "gruneisen_parameter": 0.76, "slope_cm-1_per_GPa": 2.1, "kinetic_energy_and_motion": "Ga 50%, O 40%"}, {"frequency_cm-1": 359, "symmetry": "Bu", "allowed_in": "infrared", "gruneisen_parameter": 1.79, "slope_cm-1_per_GPa": 5.1, "kinetic_energy_and_motion": "Mg 50%, Ga 28%, O 21%"}, {"frequency_cm-1": 363, "symmetry": "Au", "allowed_in": "infrared", "gruneisen_parameter": 1.71, "slope_cm-1_per_GPa": 5.0, "kinetic_energy_and_motion": "Mg 51%, Ga 29%, O 20%"}, {"frequency_cm-1": 367, "symmetry": "Bg", "allowed_in": "Raman", "gruneisen_parameter": 1.26, "slope_cm-1_per_GPa": 3.7, "kinetic_energy_and_motion": "Mg 42%, Ga 41%, O 17%"}, {"frequency_cm-1": 373, "symmetry": "Ag", "allowed_in": "Raman", "gruneisen_parameter": 1.01, "slope_cm-1_per_GPa": 3.0, "kinetic_energy_and_motion": "Mg 61%, O 24%, Ga 15%"}, {"frequency_cm-1": 376, "symmetry": "Au", "allowed_in": "infrared", "gruneisen_parameter": 1.19, "slope_cm-1_per_GPa": 3.5, "kinetic_energy_and_motion": "Ga 65%, O 18%, Mg 18%"}, {"frequency_cm-1": 389, "symmetry": "Bg", "allowed_in": "Raman", "gruneisen_parameter": 1.38, "slope_cm-1_per_GPa": 4.3, "kinetic_energy_and_motion": "O 47%, Mg 33%, Ga 20%"}, {"frequency_cm-1": 404, "symmetry": "Bg", "allowed_in": "Raman", "gruneisen_parameter": 0.9, "slope_cm-1_per_GPa": 2.9, "kinetic_energy_and_motion": "O 51%, Ga 31%, Mg 18%"}, {"frequency_cm-1": 503, "symmetry": "Au", "allowed_in": "infrared", "gruneisen_parameter": 1.77, "slope_cm-1_per_GPa": 7.1, "kinetic_energy_and_motion": "O 88%; stretches Ga–O"}, {"frequency_cm-1": 519, "symmetry": "Ag", "allowed_in": "Raman", "gruneisen_parameter": 1.69, "slope_cm-1_per_GPa": 7.0, "kinetic_energy_and_motion": "O 80%, Ga 19%; stretches Ga–O"}, {"frequency_cm-1": 528, "symmetry": "Bu", "allowed_in": "infrared", "gruneisen_parameter": 1.67, "slope_cm-1_per_GPa": 7.0, "kinetic_energy_and_motion": "O 83%; stretches Ga–O"}, {"frequency_cm-1": 547, "symmetry": "Ag", "allowed_in": "Raman", "gruneisen_parameter": 1.49, "slope_cm-1_per_GPa": 6.5, "kinetic_energy_and_motion": "O 86%; stretches Ga–O"}, {"frequency_cm-1": 556, "symmetry": "Bg", "allowed_in": "Raman", "gruneisen_parameter": 1.64, "slope_cm-1_per_GPa": 7.3, "kinetic_energy_and_motion": "O 82%, Ga 17%; stretches Ga–O"}, {"frequency_cm-1": 565, "symmetry": "Au", "allowed_in": "infrared", "gruneisen_parameter": 1.48, "slope_cm-1_per_GPa": 6.6, "kinetic_energy_and_motion": "O 78%, Ga 19%; stretches Ga–O"}, {"frequency_cm-1": 570, "symmetry": "Bu", "allowed_in": "infrared", "gruneisen_parameter": 1.59, "slope_cm-1_per_GPa": 7.2, "kinetic_energy_and_motion": "O 84%; stretches Ga–O"}, {"frequency_cm-1": 587, "symmetry": "Ag", "allowed_in": "Raman", "gruneisen_parameter": 1.26, "slope_cm-1_per_GPa": 5.9, "kinetic_energy_and_motion": "O 91%; stretches Ga–O"}, {"frequency_cm-1": 594, "symmetry": "Bg", "allowed_in": "Raman", "gruneisen_parameter": 1.36, "slope_cm-1_per_GPa": 6.4, "kinetic_energy_and_motion": "O 83%; stretches Ga–O"}, {"frequency_cm-1": 599, "symmetry": "Bu", "allowed_in": "infrared", "gruneisen_parameter": 1.11, "slope_cm-1_per_GPa": 5.3, "kinetic_energy_and_motion": "O 89%; stretches Ga–O"}, {"frequency_cm-1": 600, "symmetry": "Ag", "allowed_in": "Raman", "gruneisen_parameter": 1.15, "slope_cm-1_per_GPa": 5.5, "kinetic_energy_and_motion": "O 88%; stretches Ga–O"}, {"frequency_cm-1": 626, "symmetry": "Bu", "allowed_in": "infrared", "gruneisen_parameter": 1.08, "slope_cm-1_per_GPa": 5.4, "kinetic_energy_and_motion": "O 89%; stretches Ga–O"}, {"frequency_cm-1": 631, "symmetry": "Bg", "allowed_in": "Raman", "gruneisen_parameter": 0.87, "slope_cm-1_per_GPa": 4.4, "kinetic_energy_and_motion": "O 92%; stretches Ga–O"}, {"frequency_cm-1": 634, "symmetry": "Au", "allowed_in": "infrared", "gruneisen_parameter": 1.08, "slope_cm-1_per_GPa": 5.5, "kinetic_energy_and_motion": "O 87%; stretches Ga–O"}, {"frequency_cm-1": 651, "symmetry": "Au", "allowed_in": "infrared", "gruneisen_parameter": 1.19, "slope_cm-1_per_GPa": 6.2, "kinetic_energy_and_motion": "O 92%; stretches Ga–O"}, {"frequency_cm-1": 651, "symmetry": "Bg", "allowed_in": "Raman", "gruneisen_parameter": 1.22, "slope_cm-1_per_GPa": 6.3, "kinetic_energy_and_motion": "O 92%; stretches Ga–O"}, {"frequency_cm-1": 657, "symmetry": "Bu", "allowed_in": "infrared", "gruneisen_parameter": 1.11, "slope_cm-1_per_GPa": 5.8, "kinetic_energy_and_motion": "O 88%; stretches Ga–O"}, {"frequency_cm-1": 659, "symmetry": "Ag", "allowed_in": "Raman", "gruneisen_parameter": 1.06, "slope_cm-1_per_GPa": 5.6, "kinetic_energy_and_motion": "O 89%; stretches Ga–O"}, {"frequency_cm-1": 680, "symmetry": "Au", "allowed_in": "infrared", "gruneisen_parameter": 0.67, "slope_cm-1_per_GPa": 3.6, "kinetic_energy_and_motion": "O 93%; stretches Ga–O"}, {"frequency_cm-1": 685, "symmetry": "Bg", "allowed_in": "Raman", "gruneisen_parameter": 0.78, "slope_cm-1_per_GPa": 4.3, "kinetic_energy_and_motion": "O 95%; stretches Ga–O"}, {"frequency_cm-1": 694, "symmetry": "Ag", "allowed_in": "Raman", "gruneisen_parameter": 1.11, "slope_cm-1_per_GPa": 6.2, "kinetic_energy_and_motion": "O 90%; stretches Ga–O"}, {"frequency_cm-1": 717, "symmetry": "Au", "allowed_in": "infrared", "gruneisen_parameter": 1.01, "slope_cm-1_per_GPa": 5.8, "kinetic_energy_and_motion": "O 95%; stretches Ga–O"}, {"frequency_cm-1": 719, "symmetry": "Bg", "allowed_in": "Raman", "gruneisen_parameter": 0.98, "slope_cm-1_per_GPa": 5.6, "kinetic_energy_and_motion": "O 94%; stretches Ga–O"}, {"frequency_cm-1": 740, "symmetry": "Bu", "allowed_in": "infrared", "gruneisen_parameter": 0.96, "slope_cm-1_per_GPa": 5.7, "kinetic_energy_and_motion": "O 94%; stretches Ga–O"}, {"frequency_cm-1": 758, "symmetry": "Bg", "allowed_in": "Raman", "gruneisen_parameter": 0.9, "slope_cm-1_per_GPa": 5.5, "kinetic_energy_and_motion": "O 93%; stretches Ga–O"}, {"frequency_cm-1": 762, "symmetry": "Au", "allowed_in": "infrared", "gruneisen_parameter": 0.87, "slope_cm-1_per_GPa": 5.3, "kinetic_energy_and_motion": "O 95%; stretches Ga–O"}, {"frequency_cm-1": 784, "symmetry": "Bu", "allowed_in": "infrared", "gruneisen_parameter": 0.86, "slope_cm-1_per_GPa": 5.4, "kinetic_energy_and_motion": "O 90%; stretches Ga–O"}, {"frequency_cm-1": 797, "symmetry": "Ag", "allowed_in": "Raman", "gruneisen_parameter": 0.83, "slope_cm-1_per_GPa": 5.3, "kinetic_energy_and_motion": "O 91%; stretches Ga–O"}], "bulk_modulus_GPa": 126, "percent_change_of_axes_for_1_percent_of_volume": {"a": 0.45, "b": 0.29, "c": 0.27}}, "ground_state": {"method": "r²SCAN", "program": "dft", "energy_above_hull_meV_per_atom": 41, "magnetic_order": "none"}, "notes_on_the_results": {"notes": ["A separate calculation of its harmonic spectrum, by frozen waves, found no imaginary mode at its own wavevectors."]}, "run_times": {"this_property": ["r²SCAN relaxation in a fixed cell, 7 runs (24 atoms, 147 k-points): from 15 s (1 step) to 34 s (4 steps) on 16 vCPUs (AMD EPYC), summing to 2.7 min.", "r²SCAN DFPT Γ-point phonons with their ground state, 3 runs (24 atoms, 36 k-points): 40 to 46 s each on 16 vCPUs (AMD EPYC), summing to 2.1 min.", "Together these used 78 vCPU-minutes."]}}